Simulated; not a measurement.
{"film": "amorphous LaAlO₃", "guest": "Cs", "charge": "+1", "method": "Plane-wave PAW DFT in our DFT code, at Γ, in fixed periodic cells with one added atom of the guest. Many starts were proposed by a learned potential, and r²SCAN found every structure here, with a cutoff of 330 eV, coarse grids and a held total spin. Energies are single points at those structures, with a free spin and the program's search for lower electronic states, in r²SCAN, r²SCAN+rVV10 and PBEsol at 570 eV, and in HSE06 and DD-PBE0 at 510 eV. (The cutoffs are smooth, and the program's warnings quote their upper ends, 10% higher.) Another method may prefer another site, spin or path than r²SCAN's. DD-PBE0 is PBE0 with 1/ε∞ of exact exchange, here 0.29. A full shell with a wide gap was tested for a magnetic state only in r²SCAN. There is no spin–orbit coupling, and no thermal or zero-point term. A cell's highest filled and lowest empty Kohn–Sham levels are given where they lie at the guest, shifted for its images, which can put them outside the gap.", "cells": "The film is modelled by 6 periodic cells, with no surface, which were chosen from 8 for a low energy and a wide gap. First the learned potential PET-MAD-S 1.6 quenched them from the melt at a median rate of about 60 K/ps, with springs to keep hot anions from pairing. r²SCAN, in an earlier build of our DFT code, then aged each by keeping whichever of over 100 local disturbances lowered it, and r²SCAN+rVV10 relaxed it to zero stress. This record uses 2 of them.", "check_against_measurements": "This film and charge haven't been checked. In the method's main check, which it missed, singly charged ions' barriers in SiO₂ and As₂Se₃ were about a quarter too low. Six looser comparisons were from 56% too low to 31% too high, and four disputed or doubtful measurements were missed by factors of 2 to 9.", "known_errors": "Cells' barriers scatter by a median 21% of their mean. A missed chain leaves a barrier too high, and a missed site too low. Searched twice as hard from another seed, 11 barriers under 2.8 eV moved by a mean of 7% (37% at worst). Higher ones are usually too high: 11 moved by a mean of 12% (39% at worst), mostly downwards. The RPA, at r²SCAN's structures, differed from 113 full shells' barriers by a mean of 4%, and VASP's r²SCAN from 14 barriers by 1%. In cells four times as large, 9 barriers at charge +1 moved by a mean of 1.4%, and 3 other saddles weren't found again. Real films have rarer and deeper traps, and other defects, than a few small cells do.", "film_alone": {"atoms_in_a_cell": {"Al": 21, "La": 21, "O": 63}, "density_g_per_cm3": 4.99, "r²SCAN_permittivity_at_Γ_as_a_median_of_three_cells": {"static": 16.14, "optical": 3.48}, "gap_at_Γ_eV": {"r²SCAN": 4.15, "r²SCAN+rVV10": 4.06, "PBEsol": 3.61, "HSE06": 5.2, "DD-PBE0": 6.3}}, "definitions": "A cell's barrier is the highest top on the lowest chain of hops found that takes the guest from its lowest site to a site at least 10 Å away, and counts from the lowest site. The search, in r²SCAN, pulled the guest from the low sites in many directions, ran elastic bands between some of them, converged the saddles that mattered, and relaxed to both sides of each. The other methods were run only at the first site and r²SCAN's one or two highest tops, so they can miss their own highest. It's that atom's own barrier, with no field and no other defect. The charge is the whole cell's, and the barrier has no correction for its images. The film's strain energy is that of its atoms as they stand, with the guest taken away, over the untouched film. Its lasting change compares the last site with the first, each emptied and relaxed. Two of the film's atoms count as bonded up to 0.33 Å over their covalent radii's sum, unless both are Si, Ge, B or P and they share two or more N, O or C neighbours. A bond is listed as broken or made only if their distance also changes by over 0.5 Å, and a metal's contacts with metals, Si or Ge aren't listed.", "this_charge's_mean_energy_over_the_stablest_at_mid-gap_eV": {"r²SCAN": 0.0, "HSE06": 0.0}, "mean_barrier_eV": {"r²SCAN": 3.88, "r²SCAN+rVV10": 3.88, "PBEsol": 3.5, "HSE06": 3.84, "DD-PBE0": 3.87}, "methods_spread_percent_of_r²SCAN's": 10, "methods_agree_on_the_cells'_order": true, "rates": {"about": "log₁₀ of the rate a second of such a move, from each method's mean barrier, with an assumed prefactor of 10¹³ a second, no field, and the film and the charge unchanged. An error of 0.2 eV is 1.5 powers of ten at 400 °C.", "100 °C": {"r²SCAN": -39.4, "r²SCAN+rVV10": -39.4, "PBEsol": -34.3, "HSE06": -38.9, "DD-PBE0": -39.3, "r²SCAN's_slowest_and_fastest_cells": [-39.4, -39.3]}, "400 °C": {"r²SCAN": -16.0, "r²SCAN+rVV10": -16.0, "PBEsol": -13.2, "HSE06": -15.7, "DD-PBE0": -16.0, "r²SCAN's_slowest_and_fastest_cells": [-16.0, -16.0]}}, "by_cell": {"cell 1": {"search": "5 paths that a learned potential proposed, 181 pulls and 13 bands met 102 sites and 27 converged saddles, in 11,300 force calls, of which the last 4,696 gained little or nothing.", "barrier_eV": {"r²SCAN": 3.87, "r²SCAN+rVV10": 3.89, "PBEsol": 3.51, "HSE06": 3.82, "DD-PBE0": 3.86}, "r²SCAN": {"lowest_site": {"film's_bonds_changed": {"broken": {"Al–O": 1, "La–O": 2}, "made": {"Al–O": 1, "La–O": 3}}, "neighbours_Å": "O 2.72, O 2.73, O 2.79, O 2.90, O 2.91, O 3.03, O 3.17, La 3.18, O 3.55", "guest's_Bader_charge_e": 0.78, "cell's_moment_μB": 0, "film's_strain_energy_eV": 1.23, "atoms_within_3.6_Å_of_the_guest_xyz": "O 0.50 1.25 2.37; O 1.29 1.12 -2.13; O -1.94 1.94 0.55; O 0.42 -2.87 0.11; O -2.60 -1.27 -0.25; O -1.48 0.40 -2.62; O 2.95 0.63 0.98; La 2.50 -1.77 0.82; Al -0.28 1.71 -2.67; Al -2.31 -1.00 -1.96; Al 0.24 -0.13 3.42; La -2.96 0.25 1.73; Al 2.18 1.80 2.01; O 1.27 -1.47 2.96; O -1.23 -2.36 -2.40"}, "highest_top": {"distance_from_the_lowest_site_Å": 2.4, "film's_bonds_changed_since_then": {"broken": {"Al–O": 2, "La–O": 4}, "made": {"Al–O": 4, "La–O": 6}}, "neighbours_Å": "O 2.50, O 2.62, Al 2.76, O 2.83, O 2.96, O 2.97, La 3.00, O 3.05, O 3.10, O 3.24", "guest's_Bader_charge_e": 0.78, "cell's_moment_μB": 0, "film's_strain_energy_eV": 4.24, "atoms_within_3.6_Å_of_the_guest_xyz": "O 0.15 2.10 1.34; O 1.09 -0.17 -2.37; Al 0.36 -1.77 -2.09; O 0.28 -2.77 -0.53; O -0.94 -1.78 2.18; O -1.46 -1.65 -2.00; La -0.41 0.54 2.93; O -2.63 0.67 1.39; O 1.45 2.55 -1.01; Al 2.10 1.26 -2.02; Al -0.02 3.17 -0.15; O -1.72 2.67 -0.63; Al -0.70 -3.02 0.99; O 2.26 -2.57 1.07"}, "hops": [{"top_eV": 3.87, "neighbours_at_the_top_Å": "O 2.50, O 2.62, Al 2.76, O 2.83, O 2.96, O 2.97, La 3.00, O 3.05, O 3.10, O 3.24", "next_site_eV": 0.67, "neighbours_there_Å": "O 2.69, O 2.75, O 2.85, O 2.86, O 2.94, O 3.00, La 3.25, O 3.26, La 3.28, O 3.29, O 3.37, O 3.60", "guest_moves_Å": 5.1, "film's_largest_move_Å": 1.0, "lesser_sites_passed": 4}, {"top_eV": 2.05, "top_is": "the highest point of a pull or a band, as no saddle converged", "neighbours_at_the_top_Å": "O 2.59, O 2.66, O 2.81, Al 2.95, O 2.95, O 2.96, O 3.02, La 3.05, O 3.13, La 3.21, La 3.30, O 3.47", "next_site_eV": 0.66, "neighbours_there_Å": "O 2.70, O 2.81, O 2.86, O 2.88, O 2.88, O 3.04, O 3.10, O 3.24, La 3.26, O 3.53, O 3.54", "guest_moves_Å": 0.3, "film's_largest_move_Å": 1.0, "lesser_sites_passed": 1}, {"top_eV": 2.41, "neighbours_at_the_top_Å": "O 2.71, O 2.76, O 2.85, O 2.87, O 2.91, O 3.06, O 3.17, La 3.24, O 3.30, La 3.33, O 3.42, O 3.58", "next_site_eV": 1.56, "neighbours_there_Å": "O 2.77, O 2.83, O 2.85, O 2.89, O 3.02, O 3.03, O 3.15, La 3.19, O 3.41, O 3.44, O 3.46", "guest_moves_Å": 0.4, "film's_largest_move_Å": 1.5}, {"top_eV": 2.81, "neighbours_at_the_top_Å": "O 2.65, O 2.69, O 2.79, O 2.93, O 2.94, O 3.09, La 3.25", "next_site_eV": 2.31, "neighbours_there_Å": "O 2.71, O 2.73, O 2.77, O 2.78, O 2.83, O 2.95, La 3.23, O 3.34, O 3.37", "guest_moves_Å": 3.9, "film's_largest_move_Å": 1.2, "lesser_sites_passed": 6}, {"top_eV": 2.71, "neighbours_at_the_top_Å": "O 2.68, O 2.70, O 2.78, O 2.79, O 2.87, O 3.00, La 3.17, O 3.24, O 3.30", "next_site_eV": 2.12, "neighbours_there_Å": "O 2.66, O 2.68, O 2.74, O 2.79, O 2.92, La 3.11, O 3.12, O 3.15, O 3.30", "guest_moves_Å": 0.3, "film's_largest_move_Å": 1.1}, {"top_eV": 2.53, "neighbours_at_the_top_Å": "O 2.60, O 2.73, O 2.75, O 2.88, O 2.94, O 3.00, O 3.25, La 3.29, O 3.32, O 3.32", "next_site_eV": 0.84, "neighbours_there_Å": "O 2.57, O 2.74, O 2.83, O 2.88, O 2.94, O 2.99, O 3.17, La 3.20, O 3.27, La 3.27, O 3.34", "guest_moves_Å": 1.5, "film's_largest_move_Å": 1.6, "lesser_sites_passed": 2}], "film's_bonds_changed_at_the_end": {"broken": {"Al–O": 1, "La–O": 2}, "made": {"Al–O": 1, "La–O": 4}}, "lasting_change_in_the_film_eV": -0.05}}, "cell 2": {"search": "6 paths that a learned potential proposed, 208 pulls and 8 bands met 78 sites and 23 converged saddles, in 11,299 force calls, of which the last 4,930 gained little or nothing.", "barrier_eV": {"r²SCAN": 3.88, "r²SCAN+rVV10": 3.87, "PBEsol": 3.48, "HSE06": 3.85, "DD-PBE0": 3.88}, "r²SCAN": {"lowest_site": {"film's_bonds_changed": {"broken": {"La–O": 8}, "made": {"La–O": 8}}, "neighbours_Å": "O 2.81, O 2.84, O 2.85, O 3.04, O 3.26, O 3.35, O 3.48, O 3.50, La 3.58, O 3.69", "guest's_Bader_charge_e": 0.83, "cell's_moment_μB": 0, "film's_strain_energy_eV": 1.65, "atoms_within_3.6_Å_of_the_guest_xyz": "O -2.09 1.84 -0.39; O 2.34 -0.13 -1.61; O 0.14 -2.00 2.03; O 2.51 -0.15 1.71; O -1.57 1.17 2.61; O -2.85 -1.30 1.16; Al 1.78 -1.59 2.41; O -1.62 -0.50 -3.03; La -0.57 3.41 -0.42; O -0.24 2.09 -2.79; La -3.16 -1.08 -1.28"}, "highest_top": {"distance_from_the_lowest_site_Å": 6.0, "film's_bonds_changed_since_then": {"broken": {"La–O": 12}, "made": {"La–O": 10}}, "neighbours_Å": "O 2.65, O 2.70, O 2.74, O 2.81, O 2.99, O 3.00, O 3.11, La 3.13, La 3.18", "guest's_Bader_charge_e": 0.79, "cell's_moment_μB": 0, "film's_strain_energy_eV": 3.43, "atoms_within_3.6_Å_of_the_guest_xyz": "O -2.23 1.36 -0.46; O -0.63 1.42 2.20; O 1.43 -1.53 1.77; O 0.57 -0.73 -2.65; O 0.38 -2.89 -0.63; O 1.66 2.47 -0.36; Al 0.50 -2.83 1.14; Al 1.41 -2.06 -1.85; O 2.73 -1.21 -0.88; La -0.96 1.75 -2.41; La 2.86 0.41 1.34; O -1.07 -2.57 1.89; Al -3.33 -0.03 -0.53; O -3.17 -1.68 0.06"}, "hops": [{"top_eV": 3.88, "top_is": "the highest point of a pull or a band, as no saddle converged", "neighbours_at_the_top_Å": "O 2.65, O 2.70, O 2.74, O 2.81, O 2.99, O 3.00, O 3.11, La 3.13, La 3.18", "next_site_eV": 1.78, "neighbours_there_Å": "O 2.66, O 2.79, O 2.93, O 2.95, Al 2.98, O 3.01, O 3.15, La 3.42, O 3.48, O 3.61", "guest_moves_Å": 5.7, "film's_largest_move_Å": 2.7, "lesser_sites_passed": 3}, {"top_eV": 2.94, "neighbours_at_the_top_Å": "O 2.67, O 2.76, O 2.76, O 2.79, O 2.93, Al 2.98, O 2.99, O 3.01, La 3.08, O 3.09", "next_site_eV": 2.76, "neighbours_there_Å": "O 2.65, O 2.72, O 2.76, O 2.81, O 2.87, O 2.94, La 3.10, O 3.16, O 3.44", "guest_moves_Å": 2.7, "film's_largest_move_Å": 1.5, "lesser_sites_passed": 2}, {"top_eV": 2.98, "neighbours_at_the_top_Å": "O 2.65, O 2.73, O 2.76, O 2.76, Al 2.84, Al 2.88, O 2.99, O 3.03, O 3.05, La 3.11, O 3.16, La 3.20", "next_site_eV": 2.42, "neighbours_there_Å": "O 2.72, O 2.75, O 2.79, O 2.86, O 2.86, O 2.90, O 2.94, Al 2.95, O 3.00, La 3.10, La 3.27", "guest_moves_Å": 3.0, "film's_largest_move_Å": 0.8}, {"top_eV": 3.3, "neighbours_at_the_top_Å": "O 2.68, O 2.73, O 2.80, O 2.80, O 2.81, O 2.90, O 2.96, O 3.00, Al 3.03, La 3.10, La 3.11, La 3.35, O 3.52", "next_site_eV": 2.89, "neighbours_there_Å": "O 2.66, O 2.68, O 2.79, O 2.82, O 2.86, O 2.89, Al 2.95, O 2.97, O 2.97, La 3.04, La 3.08, La 3.30, O 3.34, O 3.43", "guest_moves_Å": 0.4, "film's_largest_move_Å": 1.3}, {"top_eV": 3.38, "neighbours_at_the_top_Å": "O 2.68, O 2.72, O 2.73, O 2.78, Al 2.79, O 2.94, O 3.02, O 3.04, La 3.09, La 3.17, O 3.58", "next_site_eV": 1.44, "neighbours_there_Å": "O 2.78, O 2.81, O 2.86, O 2.86, O 3.00, O 3.10, O 3.20, La 3.21, O 3.41, O 3.57", "guest_moves_Å": 3.7, "film's_largest_move_Å": 1.4, "lesser_sites_passed": 1}], "film's_bonds_changed_at_the_end": {"broken": {"La–O": 11}, "made": {"Al–O": 1, "La–O": 8}}, "lasting_change_in_the_film_eV": -0.73}}}, "doubts": ["Some of these results are doubtful; see the notes after them."], "notes_on_the_results": {"doubts": ["The highest top in cell 2 is the highest point of a pull or a band, as no saddle converged, so it's rough, and more often too high than too low."]}, "run_times": ["further relaxations at one charge, in r²SCAN at the searches' cutoff, in our DFT code, 2 runs (106 atoms): 67 to 81 s each on one H100.", "a stretch of the search for hops, in r²SCAN at the searches' cutoff, in our DFT code, 4 runs (106 atoms): 327 to 734 s each on one H100.", "searches for saddles and their ends with a learned potential, and not DFT, 4 runs (106 atoms): 588 to 654 s each on one shared H100.", "saddles from proposed paths, in r²SCAN at the searches' cutoff, in our DFT code, 2 runs (106 atoms): 123 to 133 s each on one H100.", "single points in r²SCAN, with the search for lower states, in our DFT code, 8 runs (105 to 106 atoms): 116 to 557 s each on 8 vCPUs (AMD EPYC 9755).", "single points in r²SCAN, then r²SCAN+rVV10, then PBEsol, with the search for lower states, in our DFT code, 4 runs (106 atoms): 119 to 145 s each on 8 vCPUs (AMD EPYC 9755).", "single points in HSE06, then DD-PBE0, with the search for lower states, in our DFT code, 4 runs (106 atoms): 16 to 23 s each on one H100.", "relaxations of the film with the guest taken out, in r²SCAN at the searches' cutoff, in our DFT code, 2 runs (105 atoms): 430 to 812 s each on 4 vCPUs (AMD EPYC 9755)."]}